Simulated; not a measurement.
{"formula": "TmPO4", "space_group": "I4_1/amd", "property": "the thermal expansion, the Grüneisen parameter, and the volume and bulk modulus when warm", "method": {"name": "quasi-harmonic phonons, starting from the crystal as relaxed in r²SCAN", "program": "The DFT code; the learned potential PET-OMat", "settings": {"functional": "PBEsol", "axes": false}, "run_in": "PBEsol", "by_quantity": ["bulk modulus: PBEsol, Reuss's bound at 300 K, on the crystal relaxed again in that", "Grüneisen parameter: PBEsol, quasi-harmonic to first order, at 300 K, on the crystal relaxed again in that", "heat capacity: PBEsol, quasi-harmonic to first order, at constant pressure, with the electrons' part, if any, at 300 K, on the crystal relaxed again in that", "linear thermal expansion: PBEsol, quasi-harmonic to first order, at 300 K, on the crystal relaxed again in that; a mean over directions", "mean linear thermal expansion: PBEsol, quasi-harmonic to first order, on the crystal relaxed again in that; a mean over directions"], "in_general": "Phonons at a few wavevectors are calculated with the crystal pulled and pushed, after relaxing it in the chosen functional. Grüneisen's relation gives the expansion, at the volume of 0 K. Further anharmonicity and magnetic disorder are left out. For 50 simple crystals at 300 K, PBEsol and r²SCAN were typically 5–10% off measurement, and one time in ten a quarter off (Adachi, 2009; Corruccini and Gniewek, 1961; others). The DFT code gives the forces and stresses. Our own scripts take the compliance and the phonons by finite differences, and sum over the modes. Learned potentials, on structures that they relaxed, usually guide the choice of wavevectors and swelling.", "caveats": ["Learned potentials only chose its wavevectors and screened its stability.", "This first-order formula was chosen here over the full quasi-harmonic one because it matched measured expansions better, and this crystal may have been among those compared.", "Our PAW files hold the 4f electrons of Tm in the core, as those of a trivalent ion, so its 4f moments and levels are left out unless a method treats that shell by name."]}, "values": {"mean_linear_thermal_expansion_at_300_K_by_PBEsol_in_10⁻⁶/K": 4.4, "mean_linear_thermal_expansion_from_300_to_1000_K_by_PBEsol_in_10⁻⁶/K": 5.6, "mean_Grüneisen_parameter_at_300_K_by_PBEsol": 0.82, "thermal_pressure_coefficient_at_300_K_by_PBEsol_in_MPa/K": 1.99, "Reuss_bulk_modulus_at_300_K_by_PBEsol_in_GPa": "147.9 (and 155.0 at 0 K without vibrations)", "heat_capacity_at_constant_pressure_at_300_K_by_PBEsol_in_J/(K·mol_of_atoms)": 16.8, "volume_at_300_K_with_vibrations_by_PBEsol_in_Å³_per_atom": "11.52 (and 11.43 without them)", "mean_linear_thermal_expansion_at_300_K_in_the_full_quasi-harmonic_approximation_by_PBEsol_in_10⁻⁶/K": 4.6, "share_of_the_positive_part_of_the_expansion_at_300_K_that_modes_with_a_negative_Grüneisen_parameter_cancel_by_PBEsol_in_%": 12}, "structure": {"origin_choice": 2, "cell": {"a": 6.803, "c": 5.947}, "sites": [["Tm", "4a", 0, 0.75, 0.125], ["P", "4b", 0, 0.25, 0.375], ["O", "16h", 0, 0.0735, 0.2129]], "relaxed_in": "r²SCAN", "starting_structure": "a measured one from the Crystallography Open Database"}, "notes_on_the_results": {"notes": ["Thermal expansion, quasi-harmonic to first order, in the DFT code with PBEsol, after relaxing the crystal again in that method, to 11.43 Å³ per atom. The phonons are frozen waves at 3 special wavevectors, in supercells of up to 48 atoms, with the crystal pulled and pushed by up to 0.8%. As a check, a set that samples the zone more coarsely (2 special wavevectors, in supercells of up to 24 atoms) gives a mean coefficient of 4.6 × 10⁻⁶/K and a mean Grüneisen parameter of 0.86. Both sets were chosen by the learned potential PET-OMat, which gives 4.8 × 10⁻⁶/K for the mean coefficient, on a structure that the potential relaxed and DFT didn't.", "At 300 K the mean linear coefficient is 4.4 × 10⁻⁶/K. The mean coefficient is 2.0 at 100 K, 3.6 at 200 K, 5.0 at 400 K, 5.4 at 500 K, 5.8 at 700 K, 6.1 at 1000 K and 6.2 at 1300 K, and averages 5.6 from 300 to 1000 K. The modes and the stiffness are kept as at 0 K, so a real crystal's coefficient usually rises further when hot.", "At 300 K the coefficient is the mean Grüneisen parameter, 0.82, times the heat capacity, 2.42 J/(K cm³), over three times the bulk modulus, 149.8 GPa by Reuss's bound, all at the volume that zero-point motion gives at 0 K. The first two multiply to the thermal pressure coefficient, by which the pressure rises at fixed volume: 1.99 MPa/K. The full quasi-harmonic approximation, which lets the crystal soften as it swells and here, as a simplification, takes each frequency as a straight line in the strain, gives 4.6 × 10⁻⁶/K, and in insulators tends to overshoot.", "The lowest third of the modes, at 158 cm⁻¹ on average and with 47% of their kinetic energy on Tm, have a Grüneisen parameter of 0.80, and add 2.0 × 10⁻⁶/K to the mean coefficient. For the middle third (378 cm⁻¹, 84% on O) those are 0.94 and 1.9, and for the highest (869 cm⁻¹, 72% on O) 0.59 and 0.5. In the coarser set of wavevectors the parameters differ from these by up to 0.06, and the frequencies by up to 1%. Modes with a negative Grüneisen parameter cancel 12% of what the rest adds. In the coarser set that share is 10%.", "Zero-point motion changes the static crystal's volume by +0.61%, and warming to 300 K by a further +0.23%, which makes 11.52 Å³ per atom. That takes the bulk modulus from the static crystal's 155.0 GPa to 147.9. The heat capacity at 300 K is 16.8 J/(K·mol of atoms) at constant volume, and 16.8 at constant pressure.", "The calculated modes' frequencies follow, in cm⁻¹ at the volume of 0 K, with each one's Grüneisen parameter under an even pressure in brackets. At q = (1/2, 0, 0), which stands for 50.0% of the zone: 43 (−1.53), 81 (0.95), 126 (1.49), 132 (2.43), 133 (2.80), 137 (1.35), 163 (−1.89), 192 (0.36), 197 (2.38), 204 (−0.04), 220 (−0.45), 235 (0.50), 270 (1.24), 290 (1.19), 295 (2.47), 299 (1.97), 314 (0.68), 318 (1.67), 338 (0.52), 376 (0.23), 490 (0.10), 492 (0.44), 517 (0.32), 532 (0.42), 536 (0.30), 554 (0.34), 619 (0.54), 631 (0.55), 958 (0.89), 964 (0.87), 966 (0.89), 998 (0.87), 1008 (0.79), 1033 (0.82), 1059 (0.81), 1092 (0.83). At q = (0, 0, 1/2), which stands for 25.0% of the zone: 2 × 80 (1.31), 2 × 117 (0.12), 150 (−2.64), 156 (1.13), 174 (0.86), 2 × 181 (0.33), 2 × 202 (2.46), 239 (−0.27), 277 (1.03), 2 × 294 (2.47), 311 (0.74), 321 (−0.17), 2 × 341 (1.16), 379 (0.23), 475 (0.43), 2 × 499 (0.16), 503 (0.64), 2 × 541 (0.30), 640 (0.52), 658 (0.54), 964 (0.90), 966 (0.90), 2 × 975 (0.85), 2 × 997 (0.81), 1029 (0.85), 1157 (0.73). At q = (1/2, 1/2, 1/2), which stands for 25.0% of the zone: 2 × 117 (2.15), 2 × 126 (2.51), 2 × 167 (−0.09), 2 × 168 (1.14), 2 × 193 (0.79), 2 × 228 (0.47), 2 × 289 (0.80), 2 × 303 (1.54), 2 × 318 (1.38), 2 × 356 (0.25), 2 × 490 (0.57), 2 × 515 (0.19), 2 × 535 (0.25), 2 × 644 (0.56), 2 × 954 (0.89), 2 × 989 (0.86), 2 × 999 (0.89), 2 × 1095 (0.75). Here q is in the reciprocal axes of the conventional cell.", "In DFT the crystal is stable at the wavevectors that were calculated, near the volume that zero-point motion gives it, and hasn't been tested elsewhere. It is stable throughout the zone in the learned potential PET-OMat, on a structure that the potential relaxed and DFT didn't. Left out are defects, melting and other changes of phase, and any anharmonicity beyond the modes' shift with strain."]}, "run_times": {"this_calculation": ["PBEsol single point, 48 runs: from 2 s (12 atoms, 4×4×4 k-mesh) to 28 s (48 atoms, 16 k-points) on 4 vCPUs (AMD EPYC), summing to 12 min.", "PBEsol single point, 6 runs (48 atoms, 3×3×3 k-mesh): 10 to 36 s each on 16 vCPUs, summing to 2.1 min.", "PBEsol relaxation (12 atoms, 4×4×4 k-mesh, 6 steps): 8 s on 4 vCPUs (AMD EPYC).", "The learned potential PET-OMat, relaxation, and quasi-harmonic phonons in supercells (12-atom unit cell): 48 s on 4 vCPUs (Intel Xeon).", "Together these used 84 vCPU-minutes."]}}